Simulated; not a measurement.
{"film": "amorphous InGaZnO₄", "defect": "one added H", "method": "Plane-wave PAW DFT in VASP 6.6.1, with the potentials In_d, Ga_d_GW, Zn, O and H, at 450 eV, in a periodic amorphous cell of about 72 metal atoms, made self-consistent at the one k-point (¼, ¼, ¼). Each run begins with a rough one in PBEsol, which in a charged cell gives a BRMIX warning, as it starts from neutral atoms. Every run is a single point at a structure that r²SCAN relaxed in our DFT code, in a cell that a learned potential had quenched. A defect's structure is a minimum from a search about one site. It needn't be the lowest there, nor its charge the stable one. The cell has one defect for about 100 O, and a uniform background cancels any charge. Its O are matched to the perfect film's by the least movement, which also names any vacant site, and a distance from the defect is from the nearest of that site and its H. r²SCAN and LAK are meta-GGAs, and HSE06 is a screened hybrid. A shift is a core electron's binding energy, as XPS sees it, less its element's mean in the perfect cell. An initial-state shift has no hole, and is that of the depth of r²SCAN's 1s level, for the metals too. A shift with the hole comes from the cost in total energy of taking an electron from one atom's O 1s, In 3d, Ga 2p or Zn 2p shell and out of the cell, while the valence electrons relax, without spin, and the atoms and the other core electrons are held. That cost less the 1s level's depth is set against its mean over eight O, or two atoms of that metal, drawn at random from the perfect cell, and the difference is added to the initial-state shift. A defect's cell is aligned with the perfect one on the levels of the half of the atoms that lie furthest from the defect. The atoms described are any hydroxyl's O, the nearest metal to any H on metal and, where electrons are trapped, the nearby metal or pair of metals whose spheres gain most s electrons in r²SCAN. Beside an H, those must also match the metals that hold the electrons in our DFT code. If that leaves no O or no metal, the most changed one is added, which is that within 4 Å whose 1s level the defect moves most, up or down. In, Ga and Zn count as bonded to O within 2.65, 2.35 and 2.5 Å, and to H within 2.45, 2.2 and 2.25, and H to O within 1.3.", "film's_making": "The film is modelled by 8 cubic, periodic and stoichiometric cells of 168 atoms, with no surface and no hydrogen of their own. A learned potential cooled each from a melt, at 10 K/ps from 1,900 to 700 K, at no pressure. r²SCAN relaxed the cells to zero pressure, though a cube keeps a shear stress of about 1 GPa, and aged them: it put a vacancy (neutral, and +2) or a proton at each O, or a hydride beside each metal atom, relaxed, undid that and relaxed again, and kept any form that was over 0.04 eV lower with no O–O or metal–metal bond. A wider search can still find lower ones. A sputtered or ALD film isn't made so, and its structure may differ.", "known_errors": "An initial-state shift can have the wrong sign beside a defect: in our first 450 or so defects, r²SCAN's hole added 0.4 to 1.0 eV at a hydroxyl, and took 0.3 to 1.0 eV from a metal with trapped electrons, 0.2 ± 0.1 from a hydride's metal and 0.1 ± 0.2 from an O beside a vacancy. Beside a charged defect that was alone, with no free carriers, the shifts would be roughly 0.2 eV higher for each positive charge and lower for each negative one, which can be 100% of them, and that isn't added. The few drawn atoms leave the zero of the shifts with a hole unsure by about 0.04 eV, or 8% of a shift of 0.5 eV. In five defects' cells, a cutoff of 600 eV or four k-points moved r²SCAN's shifts by at most 0.01 eV, or 2% of their mean size. Between gases, such shifts were within about 5% of those of PySCF with all electrons, though each metal had only two or three gases. No larger cell was tried, and no second code has repeated a film.", "lab_check": "Against hydroxyls' measured O 1s shifts in eight crystalline hydroxides and oxyhydroxides, r²SCAN's were 14% (0.16 eV) off on average, mostly too small, which passes our bar of 25%. LAK's and HSE06's were 12% off. In amorphous InGaZnO₄, ZnGa₂O₄ and ZnAl₂O₄, seven separations of O 1s from a metal's line, less the same in that metal's own oxide, were 92% (0.23 eV) off in r²SCAN, which misses that bar, though the sources themselves scatter by 0.1 to 0.3 eV. The shifts of metal–metal bonds in GaSe and InSe had the right sign and were 33% too small, but are too few for a test. No shift at a vacancy or a hydride was checked.", "series": "XPS shifts: added H atoms in amorphous InGaZnO₄", "cell": {"name": "cell 3, site 151", "atoms_with_no_defect": "In24 Ga24 Zn24 O96", "side_Å": 12.92, "film's_density_g/cm³": 5.84}, "charge": "−1", "hydrogen_is": "H on metal", "atoms_within_4_Å_of_the_defect_or_described_below,_by_their_numbers_in_this_cell,_xyz_in_Å": "H 168: 0.00 0.00 0.00; Zn 66: -0.81 -1.43 0.48; In 9: 1.49 0.99 -0.61; O 131: -0.97 1.33 -2.00; Zn 48: 1.31 -0.23 2.34; O 80: 0.31 -1.83 1.97; O 115: -2.55 -0.60 0.70; O 151: 2.62 0.04 0.87; In 19: -2.60 1.04 -0.61; O 124: 0.47 2.86 -0.28; O 163: 2.29 -0.52 -1.85; O 165: -0.19 -1.75 -2.64; O 96: 0.84 1.74 2.66; Ga 43: -1.10 -0.16 -3.10; O 140: -1.46 -3.02 -0.51; O 98: -2.71 -0.66 -1.97; Zn 59: -0.60 2.93 1.74; O 126: -2.24 2.64 0.69; Ga 42: -0.24 3.02 -2.09; Ga 45: 1.28 -3.32 1.45; In 1: 3.54 -1.48 -0.34; Ga 25: 1.50 -1.26 -3.33; O 101: 2.35 -3.15 -0.10; O 148: 3.03 2.27 -1.20", "about_this_form": ["This form came from a search for H on metal, which usually isn't the lowest at this charge: in r²SCAN a hydroxyl beside a metal–metal bond is often lower.", "The film doesn't go back once this defect is undone, so its changes include a lasting rearrangement."], "atoms": [{"line": "O 1s of atom 131", "is": "the most changed O within 4 Å", "neighbours_(and_how_many_O_each_metal_has)": "Ga at 1.84 Å (4 O), Ga at 1.86 Å (5 O), In at 2.16 Å (5 O)", "from_the_defect_Å": 2.59, "in_the_perfect_film": "Ga at 1.87 Å (5 O), Ga at 1.91 Å (4 O), In at 2.19 Å (5 O), In at 2.38 Å (6 O)", "moved_from_there_Å": 0.88, "initial-state_shift_in_r²SCAN_eV": 0.33, "of_which_the_change_from_the_perfect_film_eV": -0.28, "shift_with_the_hole_eV": {"r²SCAN": 0.44, "LAK": 0.46, "HSE06": 0.48}}, {"line": "Zn 2p of atom 66", "is": "the nearest metal to an H on metal", "neighbours": "O at 1.91, 1.94 and 1.98 Å; H at 1.71 Å; nearest metal Zn at 2.87 Å", "from_the_defect_Å": 1.71, "in_the_perfect_film": "O at 1.87, 1.93, 2.04 and 2.14 Å; nearest metal Zn at 2.68 Å", "moved_from_there_Å": 1.08, "initial-state_shift_in_r²SCAN_eV": 0.4, "of_which_the_change_from_the_perfect_film_eV": 0.05, "shift_with_the_hole_eV": {"r²SCAN": 0.15, "LAK": 0.14, "HSE06": 0.15}}], "other_atoms_within_4_Å": {"columns": "the atom (and its neighbours), its distance from the defect in Å, its initial-state shift in r²SCAN, and the change in that from the perfect film, in eV", "rows": ["In 9 (4 O and 1 H, was 5 O) 1.89 0.14 0.01", "Zn 48 (4 O) 2.70 0.31 -0.15", "O 80 (GaZn2) 2.71 0.15 -0.23", "O 115 (InGaZn2) 2.71 -0.04 -0.06", "O 151 (In3Zn) 2.76 -0.06 -0.24", "In 19 (5 O, was 6 O) 2.87 -0.13 -0.13", "O 124 (InGa2Zn, was InGa2) 2.91 0.20 0.16", "O 163 (In2Ga) 2.99 -0.43 -0.05", "O 165 (Ga3) 3.17 -0.06 -0.11", "O 96 (GaZn3) 3.29 0.73 -0.26", "Ga 43 (5 O) 3.30 -0.34 -0.09", "O 140 (GaZn3) 3.39 0.20 -0.25", "O 98 (In2GaZn) 3.41 -0.22 -0.19", "Zn 59 (5 O, was 4 O) 3.46 0.12 -0.15", "O 126 (In3Zn) 3.53 -0.05 -0.05", "Ga 42 (4 O) 3.67 -0.25 -0.49", "Ga 45 (4 O) 3.84 -0.29 -0.23", "In 1 (5 O) 3.86 0.30 -0.12", "Ga 25 (4 O) 3.87 -0.32 -0.06", "O 101 (In2Ga) 3.93 -0.27 -0.17", "O 148 (In2Ga) 3.97 -0.41 -0.03"]}, "initial-state_shifts_in_r²SCAN_of_the_cell's_96_O": {"mean_change_from_the_perfect_film_of_the_13_within_4_Å_eV": -0.14, "greatest_eV": {"here": 0.73, "at_the_same_sites_in_the_perfect_film": 1.0}, "number_over_+0.8_eV": {"here": 0, "at_the_same_sites_in_the_perfect_film": 2}}, "rough_addition_to_the_shifts_beside_the_defect_if_it_were_alone,_with_no_background_or_free_carriers,_as_a_point_charge_in_the_film's_calculated_static_permittivity_eV": -0.2, "mean_seconds_for_one_hole_on_16_vCPUs,_with_the_last_two_starting_from_r²SCAN's_orbitals": {"the start in PBEsol": 252, "r²SCAN": 422, "LAK": 452, "HSE06": 2573}, "run_times": ["r²SCAN ground state, with core levels and field gradients, in VASP, 2 runs (168 to 169 atoms): 440 to 604 s each on 16 vCPUs (AMD EPYC, Intel Xeon).", "single points with a core hole in r²SCAN, then LAK, then HSE06, in VASP, 2 runs (169 atoms): 3,639 to 3,761 s each on 16 vCPUs (AMD EPYC, Intel Xeon).", "LAK ground state, with core levels and field gradients, in VASP (169 atoms): 981 s on 16 vCPUs (AMD EPYC).", "HSE06 ground state, with core levels and field gradients, in VASP (169 atoms): 3,452 s on 16 vCPUs (AMD EPYC)."]}